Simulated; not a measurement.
{"formula": "Cr3TeI6Cl", "space_group": "P3m1", "property": "band gap", "method": {"name": "HSE06, without phonons or spin–orbit coupling, but for the values that name the coupling", "program": "dft", "known_error": "In our tests on 44 magnetic insulators of 3d metals, HSE06 missed the measured gap, mostly an edge of absorption, by 0.7 eV on average, and was usually too wide."}, "notes": ["Whether the gap is direct is judged in the zone of the magnetic cell, which is twice as large as the crystal's primitive cell and folds its bands.", "That is with the moments along c, and is only an estimate, since a magnet's band edges may be other states in the two methods.", "The remaining notes are on the crystal's structure and ground state.", "r²SCAN+U+rVV10 can choose the wrong magnetic order, or give one to a crystal that really has none."], "caution": "The crystal's structure or ground state is in some doubt; see the notes after the results.", "values": {"band_gap_eV": 1.63, "gap_type": "indirect", "least_direct_gap_eV": 1.83, "band_gap_with_spin_orbit_eV": 1.34, "sizes_of_the_largest_moments_within_atomic_spheres_μB": {"Cr": 3.21, "Te": 0.39, "I": 0.1}}, "structure": {"cell": {"a": 7.804, "c": 6.485}, "sites": [["Cr", "3d", 0.1695, 0.8305, 0], ["Te", "1a", 0, 0, 0.226], ["I", "3d", 0.4975, 0.5025, 0.2493], ["I", "3d", 0.8353, 0.1647, 0.7586], ["Cl", "1b", "1/3", "2/3", 0.8039]], "relaxed_in": "r²SCAN+U+rVV10 (U = 1 eV on Cr)", "starting_structure": "a calculated one, made by putting other elements into a structure from the Materials Project or the Crystallography Open Database and relaxing it with the learned potential PET-OMat"}, "ground_state": {"method": "r²SCAN+U+rVV10", "program": "dft", "energy_above_hull_meV_per_atom": 27, "band_gap_eV": 1.06, "band_gap_with_spin_orbit_eV": 0.77, "magnetic_order": "antiferromagnetic"}, "notes_on_the_results": {"notes": ["The gap with spin–orbit coupling is HSE06's, less the 0.29 eV that the coupling takes from the gap in r²SCAN+U+rVV10 on this structure.", "The remaining notes are on the crystal's structure and ground state.", "In its magnetic order, a distortion strains the crystal by up to 0.4% and shifts atoms by up to 0.02 Å, which is averaged out in the structure that is given.", "The ground state's band edges weren't searched for again with spin–orbit coupling, so its gap with that may be too wide."]}, "run_times": {"this_property": ["HSE06 single point with band energies (22 atoms, 18 k-points, bands at 9 k-points, spin-polarised): 5.1 min on 32 vCPUs (Intel Xeon)."]}}